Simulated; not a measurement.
{"formula": "ScTi2O5", "space_group": "Cc", "property": "infrared spectrum", "method": {"name": "r²SCAN+U (U = 1.4 eV on Ti), from the harmonic vibrations at Γ and the Born charges, with those charges from Berry phases, and with the electronic permittivity in HSE06", "program": "dft", "known_error": "In our tests of r²SCAN on 200 measured infrared and Raman lines of 41 crystals, half of the frequencies were within 1.6% and nine in ten within 7%, soft ones worst, but no intensity was compared with a measurement; none of those tests was on a magnet."}, "notes": ["In our tests HSE06's electronic permittivity was 5% below the measured one in MnO, and 7 to 25% below PBEsol+U's in four oxides.", "By symmetry, the optical modes are 22A′ + 23A″, seen in both Raman and infrared spectra.", "Only a few kinds of bond are examined in naming a mode's motion, so it may also stretch others.", "The lines are at their harmonic, transverse frequencies. Stability away from Γ wasn't calculated. Intensities are areas, averaged over directions and for a mole of the formula as it's written. A relative one has the largest as 100. Brackets give the direction of the field that is absorbed. Only the main shares of the kinetic energy are given.", "The remaining notes are on the crystal's structure and ground state.", "r²SCAN+U can choose the wrong magnetic order, or give one to a crystal that really has none.", "A U can give moments to a compound with one d electron that really has none, as it does the metal SrVO₃, and VO₂, whose ions really pair.", "With a U, an order of the d orbitals can distort a crystal far more than it really does."], "values": {"infrared_active_lines": 45, "strongest_line_cm-1": 292, "its_intensity_km_per_mol": 1419, "total_intensity_km_per_mol": 10822, "highest_polar_longitudinal_frequency_cm-1": 796, "lines": [{"frequency_cm-1": 168, "symmetry": "A′ (⊥ b)", "relative_intensity": 2, "raman_active": true, "kinetic_energy": "Sc 49%, Ti 45%"}, {"frequency_cm-1": 169, "symmetry": "A″ (∥ b)", "relative_intensity": 5, "raman_active": true, "kinetic_energy": "Ti 67%, O 30%"}, {"frequency_cm-1": 173, "symmetry": "A″ (∥ b)", "relative_intensity": 0, "raman_active": true, "kinetic_energy": "Sc 58%, O 32%"}, {"frequency_cm-1": 182, "symmetry": "A′ (⊥ b)", "relative_intensity": 4, "raman_active": true, "kinetic_energy": "Ti 63%, O 30%"}, {"frequency_cm-1": 196, "symmetry": "A′ (⊥ b)", "relative_intensity": 19, "raman_active": true, "kinetic_energy": "Ti 71%, Sc 19%"}, {"frequency_cm-1": 204, "symmetry": "A′ (⊥ b)", "relative_intensity": 0, "raman_active": true, "kinetic_energy": "Ti 53%, Sc 33%"}, {"frequency_cm-1": 207, "symmetry": "A″ (∥ b)", "relative_intensity": 4, "raman_active": true, "kinetic_energy": "Ti 48%, O 47%"}, {"frequency_cm-1": 216, "symmetry": "A″ (∥ b)", "relative_intensity": 0, "raman_active": true, "kinetic_energy": "O 68%, Ti 22%"}, {"frequency_cm-1": 247, "symmetry": "A″ (∥ b)", "relative_intensity": 2, "raman_active": true, "kinetic_energy": "O 49%, Ti 39%"}, {"frequency_cm-1": 267, "symmetry": "A′ (⊥ b)", "relative_intensity": 19, "raman_active": true, "kinetic_energy": "O 73%, Ti 17%"}, {"frequency_cm-1": 275, "symmetry": "A′ (⊥ b)", "relative_intensity": 14, "raman_active": true, "kinetic_energy": "Sc 45%, Ti 31%, O 24%"}, {"frequency_cm-1": 289, "symmetry": "A′ (⊥ b)", "relative_intensity": 39, "raman_active": true, "kinetic_energy": "O 78%, Ti 19%"}, {"frequency_cm-1": 292, "symmetry": "A″ (∥ b)", "relative_intensity": 100, "raman_active": true, "kinetic_energy": "O 59%, Sc 21%, Ti 19%"}, {"frequency_cm-1": 295, "symmetry": "A′ (⊥ b)", "relative_intensity": 38, "raman_active": true, "kinetic_energy": "O 70%, Sc 25%"}, {"frequency_cm-1": 302, "symmetry": "A″ (∥ b)", "relative_intensity": 3, "raman_active": true, "kinetic_energy": "Ti 51%, O 26%, Sc 23%"}, {"frequency_cm-1": 307, "symmetry": "A″ (∥ b)", "relative_intensity": 0, "raman_active": true, "kinetic_energy": "O 40%, Ti 36%, Sc 24%"}, {"frequency_cm-1": 321, "symmetry": "A′ (⊥ b)", "relative_intensity": 0, "raman_active": true, "kinetic_energy": "O 66%, Ti 30%"}, {"frequency_cm-1": 327, "symmetry": "A″ (∥ b)", "relative_intensity": 4, "raman_active": true, "kinetic_energy": "O 46%, Ti 40%"}, {"frequency_cm-1": 342, "symmetry": "A′ (⊥ b)", "relative_intensity": 34, "raman_active": true, "kinetic_energy": "O 89%"}, {"frequency_cm-1": 347, "symmetry": "A″ (∥ b)", "relative_intensity": 19, "raman_active": true, "kinetic_energy": "O 72%, Sc 21%"}, {"frequency_cm-1": 357, "symmetry": "A′ (⊥ b)", "relative_intensity": 12, "raman_active": true, "kinetic_energy": "Ti 35%, Sc 34%, O 31%"}, {"frequency_cm-1": 380, "symmetry": "A″ (∥ b)", "relative_intensity": 17, "raman_active": true, "kinetic_energy": "Sc 45%, O 40%"}, {"frequency_cm-1": 383, "symmetry": "A′ (⊥ b)", "relative_intensity": 44, "raman_active": true, "kinetic_energy": "O 87%", "motion": "stretches Ti–O"}, {"frequency_cm-1": 387, "symmetry": "A″ (∥ b)", "relative_intensity": 12, "raman_active": true, "kinetic_energy": "O 84%", "motion": "stretches Ti–O"}, {"frequency_cm-1": 398, "symmetry": "A′ (⊥ b)", "relative_intensity": 72, "raman_active": true, "kinetic_energy": "O 85%", "motion": "stretches Ti–O"}, {"frequency_cm-1": 413, "symmetry": "A″ (∥ b)", "relative_intensity": 25, "raman_active": true, "kinetic_energy": "O 71%, Ti 21%"}, {"frequency_cm-1": 419, "symmetry": "A′ (⊥ b)", "relative_intensity": 73, "raman_active": true, "kinetic_energy": "O 61%, Ti 34%", "motion": "stretches Ti–O"}, {"frequency_cm-1": 419, "symmetry": "A″ (∥ b)", "relative_intensity": 7, "raman_active": true, "kinetic_energy": "O 73%, Ti 26%"}, {"frequency_cm-1": 436, "symmetry": "A′ (⊥ b)", "relative_intensity": 19, "raman_active": true, "kinetic_energy": "O 87%", "motion": "stretches Ti–O"}, {"frequency_cm-1": 447, "symmetry": "A″ (∥ b)", "relative_intensity": 1, "raman_active": true, "kinetic_energy": "O 62%, Ti 28%"}, {"frequency_cm-1": 458, "symmetry": "A″ (∥ b)", "relative_intensity": 14, "raman_active": true, "kinetic_energy": "O 48%, Ti 44%", "motion": "stretches Ti–O"}, {"frequency_cm-1": 471, "symmetry": "A′ (⊥ b)", "relative_intensity": 14, "raman_active": true, "kinetic_energy": "O 80%, Ti 18%"}, {"frequency_cm-1": 480, "symmetry": "A′ (⊥ b)", "relative_intensity": 10, "raman_active": true, "kinetic_energy": "O 69%, Ti 30%"}, {"frequency_cm-1": 486, "symmetry": "A″ (∥ b)", "relative_intensity": 13, "raman_active": true, "kinetic_energy": "O 82%, Ti 17%", "motion": "stretches Ti–O"}, {"frequency_cm-1": 493, "symmetry": "A″ (∥ b)", "relative_intensity": 3, "raman_active": true, "kinetic_energy": "O 93%"}, {"frequency_cm-1": 521, "symmetry": "A″ (∥ b)", "relative_intensity": 0, "raman_active": true, "kinetic_energy": "O 85%", "motion": "stretches Ti–O"}, {"frequency_cm-1": 533, "symmetry": "A′ (⊥ b)", "relative_intensity": 15, "raman_active": true, "kinetic_energy": "O 93%", "motion": "stretches Ti–O"}, {"frequency_cm-1": 549, "symmetry": "A′ (⊥ b)", "relative_intensity": 1, "raman_active": true, "kinetic_energy": "O 97%", "motion": "stretches Ti–O"}, {"frequency_cm-1": 558, "symmetry": "A″ (∥ b)", "relative_intensity": 9, "raman_active": true, "kinetic_energy": "O 93%", "motion": "stretches Ti–O"}, {"frequency_cm-1": 565, "symmetry": "A′ (⊥ b)", "relative_intensity": 3, "raman_active": true, "kinetic_energy": "O 91%", "motion": "stretches Ti–O"}, {"frequency_cm-1": 597, "symmetry": "A″ (∥ b)", "relative_intensity": 32, "raman_active": true, "kinetic_energy": "O 84%, Ti 15%", "motion": "stretches Ti–O"}, {"frequency_cm-1": 621, "symmetry": "A′ (⊥ b)", "relative_intensity": 23, "raman_active": true, "kinetic_energy": "O 96%", "motion": "stretches Ti–O"}, {"frequency_cm-1": 650, "symmetry": "A″ (∥ b)", "relative_intensity": 0, "raman_active": true, "kinetic_energy": "O 92%", "motion": "stretches Ti–O"}, {"frequency_cm-1": 669, "symmetry": "A′ (⊥ b)", "relative_intensity": 30, "raman_active": true, "kinetic_energy": "O 90%", "motion": "stretches Ti–O"}, {"frequency_cm-1": 725, "symmetry": "A″ (∥ b)", "relative_intensity": 2, "raman_active": true, "kinetic_energy": "O 89%", "motion": "stretches Ti–O"}]}, "structure": {"cell": {"a": 10.246, "b": 5.257, "c": 7.182, "beta": 111.27}, "sites": [["Sc", "4a", 0, 0.0037, 0], ["Ti", "4a", 0.1308, 0.4928, 0.2175], ["Ti", "4a", 0.3664, 0.0014, 0.7769], ["O", "4a", 0.0739, 0.3414, 0.9331], ["O", "4a", 0.1972, 0.1568, 0.6645], ["O", "4a", 0.3073, 0.3276, 0.3299], ["O", "4a", 0.4158, 0.1449, 0.0501], ["O", "4a", 0.493, 0.2875, 0.7489]], "relaxed_in": "r²SCAN+U (U = 1.4 eV on Ti)", "starting_structure": "a calculated one from the Alexandria database"}, "ground_state": {"method": "r²SCAN+U", "program": "dft", "energy_above_hull_meV_per_atom": 18, "magnetic_order": "ferromagnetic"}, "notes_on_the_results": {"notes": ["The Born charges, as means over directions and each element's atoms, are 4.32 for Sc, 4.30 for Ti and −2.58 for O. A line's dipole needn't follow from the mean Born charges, since their principal values run from 3.51 to 5.27 for Sc, from 2.58 to 5.42 for Ti and from −4.67 to −0.93 for O.", "The remaining notes are on the crystal's structure and ground state.", "The crystal's relaxation began in space group C2/c with 16 atoms in the primitive cell, and didn't keep that symmetry."]}, "run_times": {"this_property": ["r²SCAN+U finite-difference Γ-point phonons with their ground state (16 atoms, 245 k-points, spin-polarised): 47 min on 16 vCPUs (AMD EPYC).", "r²SCAN+U single point with Berry-phase polarisation, 49 runs (16 atoms, 294 k-points, spin-polarised): 97 s to 4.3 min each on 16 vCPUs (AMD EPYC), summing to 2.3 h.", "HSE06 single point (16 atoms, 48 k-points, spin-polarised): 3.8 min on 16 vCPUs (AMD EPYC).", "HSE06 DFPT permittivity and Born charges with their ground state (16 atoms, 48 k-points, 144-point k-mesh for the field's response in a reduced basis, 18-point k-mesh for the exact exchange in that response, spin-polarised): 65 min on 32 vCPUs (AMD EPYC).", "Together these used 84 vCPU-hours."]}}